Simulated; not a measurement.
{"formula": "Na3DyBi2S6", "space_group": "C2/m", "property": "effective masses", "method": {"name": "r²SCAN without spin–orbit coupling or phonons, as the bare bands' conductivity masses, averaged over each edge's carriers at 300 K", "program": "Our DFT code and BoltzTraP2 26.3.1", "known_error": "Without spin–orbit coupling, masses in compounds of Tl, Pb, Bi, Po or At can be far off, and in our tests on two lead chalcogenides were about four times the measured ones or more."}, "notes": ["A carrier's mass is the harmonic mean over directions.", "The distance to the next band is the least at one k-point, among the states within 0.1 eV of the edge.", "Spin–orbit coupling on its heavy atoms can change the masses markedly.", "Real 4f levels, which are left out, can lie within the gap, and then take the place of a band edge.", "Coordinates of k are in the reciprocal axes of the conventional cell.", "The remaining notes are on the crystal's structure and ground state.", "Dy is calculated as trivalent, with its 4f electrons held in the core, so their moment and levels are left out. Its PAW file is pslibrary's, regenerated with an added f projector that was set by agreement with VASP.", "Without spin–orbit coupling, the gap in r²SCAN of a compound of Pb, Bi or Po can be far wider than the real one, as it is in PbTe and Bi₂Te₃.", "With spin–orbit coupling a gap in r²SCAN is usually too narrow, so it needn't be nearer the real one than the gap without.", "The ground state's values with spin–orbit coupling are our DFT code's without it, plus the changes that VASP finds in r²SCAN, since our DFT code can't add it with our PAW files that hold 4f electrons in the core."], "caution": "The crystal's structure or ground state is in some doubt; see the notes after the results.", "structure": {"cell": {"a": 6.979, "b": 12.09, "c": 7.068, "beta": 109.22}, "sites": [["Na", "2a", 0, 0, 0], ["Na", "4g", 0, 0.3293, 0], ["Dy", "2d", 0, 0.5, 0.5], ["Bi", "4h", 0, 0.1661, 0.5], ["S", "4i", 0.2525, 0, 0.7347], ["S", "8j", 0.241, 0.3372, 0.7344]], "relaxed_in": "r²SCAN", "starting_structure": "a calculated one from the Alexandria database"}, "values": {"electron_mass_mₑ": 0.61, "electron_masses_by_direction_mₑ": {"along b": 0.41, "along a": 0.41, "normal to the ab plane": 24}, "electron_density_of_states_mass_mₑ": 1.5, "effective_density_of_conduction_states_at_300_K_per_cm3": 4.5e+19, "conduction_bottom_at": "near k = (0, 0, 0.19)", "distance_to_the_next_conduction_band_eV": 0.79, "hole_mass_mₑ": 0.68, "hole_masses_by_direction_mₑ": {"at 2° from a": 0.37, "along b": 0.81, "at 2° from the normal to the ab plane": 2.1}, "hole_density_of_states_mass_mₑ": 1.2, "effective_density_of_valence_states_at_300_K_per_cm3": 3.4e+19, "valence_top_at": "zone-boundary point k = (0, 1, 0)", "distance_to_the_next_valence_band_eV": 0.41}, "ground_state": {"method": "r²SCAN", "program": "our DFT code", "energy_above_hull_meV_per_atom": 0, "magnetic_order_without_4f_moments": "none"}, "notes_on_the_results": {"notes": ["The remaining notes are on the crystal's structure and ground state.", "The ground state's band edges weren't searched for again with spin–orbit coupling, so its gap with that may be too wide."]}, "run_times": {"this_property": ["Our DFT code, r²SCAN single point with band energies, 6 runs (12 atoms, 36 k-points): from 9 s (bands at 64 k-points) to 18 s (bands at 295 k-points) on 16 vCPUs (Intel Xeon), summing to 83 s.", "Our DFT code, r²SCAN single point with band energies (12 atoms, 36 k-points, bands at 1 k-point): 13 s on 4 vCPUs (Intel Xeon).", "BoltzTraP2, band interpolation and Boltzmann transport (12 atoms, 4 bands, 703 irreducible k-points): 28 s on 4 vCPUs (AMD EPYC).", "Together these used 25 vCPU-minutes."]}}